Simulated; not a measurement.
{"material": "NiAs on O-terminated diamond(111)", "family": "contacts to diamond", "design": {"semiconductor": "diamond", "face": "(111)", "contact": "NiAs", "termination": "O"}, "name": "NiAs on O-terminated diamond(111)", "semiconductor": "diamond", "semiconductor_face": "(111)", "contact": "NiAs", "contact_structure": "NiAs type", "contact_space_group": "P6_3/mmc", "spin": "none, so any magnetic order is left out", "terminating_element": "O", "segregated_element": null, "method": "Periodic cells of alternating semiconductor and contact, each with two interfaces and its own orientation of the contact, which takes the strain. The learned potential PET-MAD chose each cell's endings and arrangement. Our DFT code then relaxed all but the semiconductor's middle in r²SCAN (PAW, 480 eV). A barrier joins r²SCAN's Fermi level to the bulk's HSE06 band edges through the electrostatic potential in that middle, with spin–orbit coupling in the valence edge. It and the interface energy are means of the cell's two interfaces. The interface energy is against the bulk semiconductor and the strained contact, whose strain energy is the learned potential's, at the chemical potentials given, which are in the middle of any range that is left free, and against the pure element for any added atoms. That with no reservoir has each cell at the potentials that favour it least, of those that the two crystals allow. A relaxation has settled once its forces are under 0.12 eV/Å and the next step promises under 0.03 eV, or once they are under 0.35 eV/Å and two steps have gained under 0.03 eV.", "check_against_measurements": {"summary": "This method failed its comparison with measurements on such contacts. Against published hole barriers of 38 contacts on bare or terminated diamond, it was 0.62 eV off (root mean square), and 0.31 eV too high on average. The difference between two contacts or terminations was 0.66 eV off, which ties with the 0.67 eV of predicting none. Compounds and interface energies are unchecked. That comparison came before terminated faces were made to keep their order, and a rerun of most of those cases was no better. The calculated gap is 5.30 eV, against a measured 5.47 (as quoted by Baumann and Nemanich, Journal of Applied Physics 83, 2072, 1998). So these values are this method's, and aren't known to be a real contact's.", "properties": {}}, "notes": ["the interface energy includes the added atoms' binding, against their own gas or crystal, so it can be negative", "arsenic's chemical potential is against its layers as r²SCAN relaxed them, which lie much further apart than in grey arsenic", "every interface is clean and at 0 K; the search lets the outer 3 to 4 Å of each crystal mix, which for a reactive metal can take up most or all of the contact, as that may be only 11 Å thick", "the search is short and can miss the lowest arrangement, and the barriers have no image lowering or band bending", "the k-mesh is shifted to leave out the zone's centre, so states at a band's very edge aren't sampled; a negative barrier means that the Fermi level lies in the band, and its size is rough", "VASP supplied the band edges' small steps from the k-mesh to the true extrema, and the spin–orbit shift", "each face has one terminating atom for each of its outer atoms, and the search favoured arrangements that keep that layer on it under the contact"], "caution": "Some of these results are doubtful; see the notes after them.", "electron_barrier_eV": 3.59, "hole_barrier_eV": 1.7, "hse06_band_gap_eV": 5.3, "interface_energy_J_per_m2": -1.63, "interface_energy_with_no_reservoir_J_per_m2": -1.45, "values_are": "means over the cells", "cells_without_a_result": 0, "barrier_standard_error_eV": 0.37, "barrier_standard_error_is": "from the 0.52 eV by which such a contact's cells usually scatter", "chemical_potentials_against_the_elements_eV": {"C": 0.0, "Ni": -0.29, "As": -0.29}, "cells": [{"contact_face": "(0001)", "contact_strains_percent": [4.9, 4.9], "area_angstrom2": 49.4, "formula": "C162As24Ni20O18", "electron_barrier_eV": 3.63, "hole_barrier_eV": 1.67, "interface_energy_J_per_m2": -1.64, "rough_electron_barriers_at_the_semiconductors_upper_and_lower_faces_from_the_field_in_its_middle_eV": [3.47, 3.79], "k_mesh": [4, 4, 1], "largest_force_eV_per_angstrom": 1.083, "relaxation_settled": false, "thickest_mixed_layer_angstrom": 0.0, "contact_atoms": 44, "contact_atoms_over_3.6_angstrom_from_the_semiconductors": 38, "structure_from_the_learned_potential": {"lattice_angstrom": [[7.553, 0.0, 0.0], [-3.777, 6.541, 0.0], [-1.9, 0.87, 35.449]], "species": ["As", "As", "As", "As", "Ni", "Ni", "Ni", "Ni", "As", "As", "As", "As", "O", "O", "O", "O", "O", "O", "O", "O", "O", "C", "C", "C", "C", "C", "C", "C", "C", "C", "C", "C", "C", "C", "C", "C", "C", "C", "C", "C", "C", "C", "C", "C", "C", "C", "C", "C", "C", "C", "C", "C", "C", "C", "C", "C", "C", "C", "C", "C", "C", "C", "C", "C", "C", "C", "C", "C", "C", "C", "C", "C", "C", "C", "C", "C", "C", "C", "C", "C", "C", "C", "C", "C", "C", "C", "C", "C", "C", "C", "C", "C", "C", "C", "C", "C", "C", "C", "C", "C", "C", "C", "C", "C", "C", "C", "C", "C", "C", "C", "C", "C", "C", "C", "C", "C", "C", "C", "C", "C", "C", "C", "C", "C", "C", "C", "C", "C", "C", "C", "C", "C", "C", "C", "C", "C", "C", "C", "C", "C", "C", "C", "C", "C", "C", "C", "C", "C", "C", "C", "C", "C", "C", "C", "C", "C", "C", "C", "C", "C", "C", "C", "C", "C", "C", "C", "C", "C", "C", "C", "C", "C", "C", "C", "C", "C", "C", "C", "C", "C", "C", "C", "C", "O", "O", "O", "O", "O", "O", "O", "O", "O", "As", "As", "As", "As", "Ni", "Ni", "Ni", "As", "Ni", "As", "As", "As", "Ni", "Ni", "Ni", "Ni", "As", "As", "As", "As", "Ni", "Ni", "Ni", "Ni", "As", "As", "As", "As", "Ni", "Ni", "Ni", "Ni"], "cartesian_positions_angstrom": [[4.846, 3.67, -14.243], [6.705, 0.338, -14.142], [1.003, 3.632, -14.175], [3.085, 0.174, -13.935], [-2.761, 6.033, -13.085], [-0.86, 4.419, -12.975], [0.092, 2.01, -12.781], [4.984, 1.009, -12.8], [5.659, 2.831, -11.634], [-2.565, 5.648, -10.911], [1.243, 2.341, -10.854], [1.224, 6.543, -10.785], [3.71, 5.081, -9.895], [4.983, 2.926, -9.941], [1.256, 0.734, -9.886], [2.567, 2.912, -9.902], [6.322, 0.728, -9.876], [-1.239, 5.107, -9.906], [1.245, 5.032, -9.896], [3.714, 0.747, -9.877], [-0.033, 2.928, -9.845], [5.055, 2.907, -8.536], [3.774, 5.089, -8.48], [2.519, 2.908, -8.484], [6.286, 0.717, -8.465], [-1.268, 5.094, -8.481], [1.257, 5.094, -8.475], [3.777, 0.728, -8.469], [1.256, 0.733, -8.441], [0.011, 2.911, -8.451], [3.785, 3.633, -7.988], [-2.522, 5.814, -7.959], [5.037, 1.457, -7.97], [2.517, 5.81, -7.954], [-1.258, 3.634, -7.98], [2.518, 1.458, -7.962], [-0.006, 1.453, -7.952], [1.268, 3.638, -7.962], [-0.005, 5.817, -7.966], [3.78, 3.63, -6.432], [5.036, 1.458, -6.425], [2.515, 5.81, -6.419], [-2.518, 5.817, -6.417], [-1.259, 3.634, -6.432], [2.519, 1.453, -6.418], [1.26, 3.635, -6.425], [-0.003, 1.454, -6.417], [0.003, 5.811, -6.425], [5.037, 4.359, -5.912], [3.779, 2.181, -5.91], [5.036, 0.002, -5.908], [2.518, 4.358, -5.91], [3.773, 6.542, -5.905], [1.259, 2.181, -5.903], [2.522, -0.003, -5.905], [6.292, 2.183, -5.907], [-0.0, 4.359, -5.906], [-2.52, 4.36, -4.367], [3.777, 2.184, -4.366], [5.037, 0.002, -4.368], [-0.004, 4.361, -4.366], [1.259, 2.178, -4.365], [2.524, 4.362, -4.368], [0.003, 0.001, -4.367], [2.517, -0.002, -4.366], [-1.258, 2.181, -4.366], [5.038, 2.907, -3.852], [3.778, 5.091, -3.852], [6.297, 0.725, -3.852], [0.002, 2.908, -3.852], [-1.261, 5.087, -3.853], [1.261, 0.725, -3.851], [2.516, 2.91, -3.854], [1.259, 5.086, -3.857], [3.777, 0.727, -3.856], [5.036, 2.907, -2.313], [3.777, 5.088, -2.313], [6.294, 0.727, -2.313], [0.0, 2.907, -2.313], [-1.259, 5.088, -2.313], [1.259, 0.727, -2.313], [2.518, 2.907, -2.313], [1.259, 5.088, -2.313], [3.777, 0.727, -2.313], [-1.259, 3.634, -1.799], [-2.518, 5.814, -1.799], [0.0, 1.454, -1.799], [1.259, 3.634, -1.799], [0.0, 5.814, -1.799], [2.518, 1.454, -1.799], [3.777, 3.634, -1.799], [2.518, 5.814, -1.799], [5.036, 1.454, -1.799], [-1.259, 3.634, -0.257], [-2.518, 5.814, -0.257], [0.0, 1.454, -0.257], [1.259, 3.634, -0.257], [0.0, 5.814, -0.257], [2.518, 1.454, -0.257], [3.777, 3.634, -0.257], [2.518, 5.814, -0.257], [5.036, 1.454, -0.257], [0.0, 4.361, 0.257], [-1.259, 6.541, 0.257], [1.259, 2.18, 0.257], [2.518, 4.361, 0.257], [1.259, 6.541, 0.257], [3.777, 2.18, 0.257], [5.036, 4.361, 0.257], [0.0, 0.0, 0.257], [-1.259, 2.18, 0.257], [0.0, 4.361, 1.799], [-1.259, 6.541, 1.799], [1.259, 2.18, 1.799], [2.518, 4.361, 1.799], [1.259, 6.541, 1.799], [3.777, 2.18, 1.799], [5.036, 4.361, 1.799], [0.0, 0.0, 1.799], [-1.259, 2.18, 1.799], [1.259, 5.088, 2.313], [3.777, 0.727, 2.313], [2.518, 2.907, 2.313], [3.777, 5.088, 2.313], [6.294, 0.727, 2.313], [5.036, 2.907, 2.313], [-1.259, 5.088, 2.313], [1.259, 0.727, 2.313], [0.0, 2.907, 2.313], [1.261, 5.084, 3.854], [3.774, 0.724, 3.85], [2.523, 2.907, 3.852], [3.78, 5.086, 3.855], [6.294, 0.725, 3.852], [5.039, 2.904, 3.852], [-1.258, 5.085, 3.854], [1.258, 0.727, 3.853], [0.003, 2.901, 3.854], [0.002, 5.814, 4.364], [-1.256, 3.63, 4.364], [-2.516, 5.816, 4.364], [2.518, 1.454, 4.361], [2.521, 5.814, 4.364], [1.262, 3.629, 4.362], [5.034, 1.449, 4.362], [3.783, 3.631, 4.365], [-0.002, 1.448, 4.37], [-1.268, 3.632, 5.904], [2.51, 1.449, 5.9], [0.0, 5.814, 5.905], [1.254, 3.635, 5.899], [2.516, 5.812, 5.903], [-2.522, 5.818, 5.905], [5.031, 1.458, 5.902], [3.778, 3.633, 5.906], [-0.003, 1.45, 5.909], [1.254, 2.18, 6.415], [5.036, 4.367, 6.421], [3.769, 2.174, 6.416], [-0.008, 4.357, 6.416], [6.29, 2.18, 6.42], [2.516, 4.358, 6.413], [3.771, 6.538, 6.423], [5.039, 0.005, 6.418], [2.514, -0.002, 6.422], [1.257, 2.18, 7.951], [-0.002, 4.359, 7.954], [3.777, 2.175, 7.956], [2.522, 4.362, 7.947], [-2.515, 4.361, 7.964], [6.292, 2.181, 7.962], [5.043, 0.0, 7.962], [0.002, 0.002, 7.968], [2.516, 0.001, 7.968], [2.516, 2.905, 8.441], [-0.001, 2.906, 8.458], [1.262, 5.082, 8.454], [3.78, 5.086, 8.468], [5.029, 2.91, 8.475], [1.256, 0.733, 8.479], [-1.254, 5.091, 8.48], [3.779, 0.717, 8.482], [6.304, 0.733, 8.484], [2.452, 2.872, 9.843], [-0.0, 2.971, 9.864], [1.329, 5.043, 9.858], [5.046, 2.9, 9.893], [3.773, 5.138, 9.886], [1.296, 0.71, 9.898], [3.79, 0.739, 9.901], [-1.286, 5.056, 9.903], [6.281, 0.725, 9.902], [3.704, 3.632, 10.758], [0.055, 5.761, 10.776], [0.022, 1.51, 10.788], [5.004, 1.482, 12.504], [3.342, 2.984, 12.857], [0.717, 5.85, 12.952], [-0.384, 2.012, 12.961], [1.232, 3.553, 13.49], [-0.714, 4.334, 14.38], [2.868, 0.178, 14.374], [6.693, 0.026, 14.15], [4.796, 3.36, 14.512], [-2.791, 5.596, 15.278], [-0.997, 2.039, 15.414], [1.077, 5.766, 15.445], [2.682, 2.45, 15.249], [-0.78, 4.477, 16.724], [0.974, 1.238, 16.543], [2.878, 4.494, 16.588], [4.809, 1.184, 16.749], [-2.728, 5.583, 17.69], [-0.833, 2.316, 17.875], [1.07, 5.53, 17.896], [2.888, 2.294, 17.733], [4.814, 3.409, 18.966], [6.731, 0.111, 18.948], [1.046, 3.352, 19.056], [2.921, 0.124, 18.942], [-2.674, 5.586, 20.081], [-0.734, 2.203, 20.378], [1.033, 5.583, 20.374], [2.94, 2.307, 20.2]]}, "structure_relaxed_in_r2scan": {"lattice_angstrom": [[7.553, 0.0, 0.0], [-3.777, 6.541, 0.0], [-2.616, 1.28, 35.805]], "species": ["As", "As", "As", "As", "Ni", "Ni", "Ni", "Ni", "As", "As", "As", "As", "O", "O", "O", "O", "O", "O", "O", "O", "O", "C", "C", "C", "C", "C", "C", "C", "C", "C", "C", "C", "C", "C", "C", "C", "C", "C", "C", "C", "C", "C", "C", "C", "C", "C", "C", "C", "C", "C", "C", "C", "C", "C", "C", "C", "C", "C", "C", "C", "C", "C", "C", "C", "C", "C", "C", "C", "C", "C", "C", "C", "C", "C", "C", "C", "C", "C", "C", "C", "C", "C", "C", "C", "C", "C", "C", "C", "C", "C", "C", "C", "C", "C", "C", "C", "C", "C", "C", "C", "C", "C", "C", "C", "C", "C", "C", "C", "C", "C", "C", "C", "C", "C", "C", "C", "C", "C", "C", "C", "C", "C", "C", "C", "C", "C", "C", "C", "C", "C", "C", "C", "C", "C", "C", "C", "C", "C", "C", "C", "C", "C", "C", "C", "C", "C", "C", "C", "C", "C", "C", "C", "C", "C", "C", "C", "C", "C", "C", "C", "C", "C", "C", "C", "C", "C", "C", "C", "C", "C", "C", "C", "C", "C", "C", "C", "C", "C", "C", "C", "C", "C", "C", "O", "O", "O", "O", "O", "O", "O", "O", "O", "As", "As", "As", "As", "Ni", "Ni", "Ni", "As", "Ni", "As", "As", "As", "Ni", "Ni", "Ni", "Ni", "As", "As", "As", "As", "Ni", "Ni", "Ni", "Ni", "As", "As", "As", "As", "Ni", "Ni", "Ni", "Ni"], "cartesian_positions_angstrom": [[5.509, 3.521, -14.625], [7.371, 0.08, -14.195], [1.657, 3.413, -14.401], [3.634, -0.074, -14.269], [-2.021, 6.058, -12.957], [-0.141, 4.387, -13.298], [0.651, 1.874, -12.928], [5.474, 0.572, -12.958], [6.066, 2.72, -12.381], [-2.503, 4.668, -10.878], [1.272, 2.104, -10.766], [1.308, 6.562, -10.752], [3.66, 5.1, -9.87], [5.029, 2.977, -9.954], [1.271, 0.614, -9.88], [2.554, 2.909, -9.924], [6.342, 0.776, -9.861], [-1.132, 5.103, -9.875], [1.261, 5.048, -9.905], [3.766, 0.768, -9.905], [0.006, 2.906, -9.88], [5.037, 2.943, -8.546], [3.773, 5.086, -8.479], [2.524, 2.905, -8.501], [6.306, 0.728, -8.46], [-1.242, 5.082, -8.481], [1.261, 5.099, -8.481], [3.792, 0.729, -8.487], [1.264, 0.712, -8.463], [0.01, 2.907, -8.472], [3.778, 3.638, -7.979], [-2.512, 5.805, -7.974], [5.046, 1.472, -7.996], [2.527, 5.81, -7.954], [-1.257, 3.635, -7.974], [2.528, 1.454, -7.981], [0.005, 1.454, -7.953], [1.271, 3.638, -7.981], [0.001, 5.817, -7.958], [3.78, 3.635, -6.429], [5.027, 1.469, -6.439], [2.518, 5.813, -6.42], [-2.519, 5.817, -6.436], [-1.258, 3.628, -6.426], [2.519, 1.445, -6.433], [1.258, 3.646, -6.434], [0.013, 1.452, -6.413], [0.011, 5.825, -6.419], [5.038, 4.368, -5.919], [3.769, 2.186, -5.918], [5.044, 0.011, -5.909], [2.518, 4.359, -5.909], [3.778, 6.537, -5.904], [1.27, 2.19, -5.915], [2.515, -0.006, -5.912], [6.294, 2.175, -5.918], [-0.002, 4.368, -5.913], [-2.514, 4.355, -4.374], [3.779, 2.175, -4.374], [5.036, 0.007, -4.366], [-0.006, 4.362, -4.369], [1.263, 2.188, -4.371], [2.519, 4.365, -4.366], [0.004, 0.004, -4.364], [2.518, 0.005, -4.371], [-1.262, 2.182, -4.374], [5.032, 2.906, -3.855], [3.783, 5.088, -3.857], [6.296, 0.73, -3.855], [-0.004, 2.907, -3.858], [-1.264, 5.093, -3.857], [1.261, 0.734, -3.855], [2.525, 2.909, -3.857], [1.254, 5.089, -3.858], [3.774, 0.726, -3.853], [5.036, 2.907, -2.313], [3.777, 5.088, -2.313], [6.294, 0.727, -2.313], [0.0, 2.907, -2.313], [-1.259, 5.088, -2.313], [1.259, 0.727, -2.313], [2.518, 2.907, -2.313], [1.259, 5.088, -2.313], [3.777, 0.727, -2.313], [-1.259, 3.634, -1.799], [-2.518, 5.814, -1.799], [0.0, 1.454, -1.799], [1.259, 3.634, -1.799], [0.0, 5.814, -1.799], [2.518, 1.454, -1.799], [3.777, 3.634, -1.799], [2.518, 5.814, -1.799], [5.036, 1.454, -1.799], [-1.259, 3.634, -0.257], [-2.518, 5.814, -0.257], [0.0, 1.454, -0.257], [1.259, 3.634, -0.257], [0.0, 5.814, -0.257], [2.518, 1.454, -0.257], [3.777, 3.634, -0.257], [2.518, 5.814, -0.257], [5.036, 1.454, -0.257], [0.0, 4.361, 0.257], [-1.259, 6.541, 0.257], [1.259, 2.18, 0.257], [2.518, 4.361, 0.257], [1.259, 6.541, 0.257], [3.777, 2.18, 0.257], [5.036, 4.361, 0.257], [0.0, 0.0, 0.257], [-1.259, 2.18, 0.257], [0.0, 4.361, 1.799], [-1.259, 6.541, 1.799], [1.259, 2.18, 1.799], [2.518, 4.361, 1.799], [1.259, 6.541, 1.799], [3.777, 2.18, 1.799], [5.036, 4.361, 1.799], [0.0, 0.0, 1.799], [-1.259, 2.18, 1.799], [1.259, 5.088, 2.313], [3.777, 0.727, 2.313], [2.518, 2.907, 2.313], [3.777, 5.088, 2.313], [6.294, 0.727, 2.313], [5.036, 2.907, 2.313], [-1.259, 5.088, 2.313], [1.259, 0.727, 2.313], [0.0, 2.907, 2.313], [1.26, 5.084, 3.855], [3.775, 0.724, 3.856], [2.519, 2.907, 3.856], [3.778, 5.084, 3.856], [6.293, 0.727, 3.854], [5.034, 2.908, 3.854], [-1.26, 5.087, 3.857], [1.253, 0.729, 3.857], [-0.002, 2.909, 3.855], [0.001, 5.812, 4.369], [-1.262, 3.633, 4.371], [-2.519, 5.816, 4.37], [2.516, 1.452, 4.366], [2.519, 5.815, 4.364], [1.258, 3.631, 4.369], [5.033, 1.454, 4.364], [3.777, 3.632, 4.373], [-0.006, 1.456, 4.371], [-1.257, 3.634, 5.913], [2.518, 1.452, 5.908], [-0.002, 5.812, 5.914], [1.26, 3.629, 5.909], [2.522, 5.816, 5.905], [-2.515, 5.816, 5.913], [5.037, 1.452, 5.906], [3.773, 3.632, 5.916], [0.002, 1.454, 5.914], [1.261, 2.177, 6.429], [5.036, 4.361, 6.425], [3.78, 2.174, 6.426], [0.002, 4.358, 6.426], [6.29, 2.18, 6.428], [2.514, 4.365, 6.423], [3.777, 6.541, 6.428], [5.039, 0.0, 6.42], [2.518, 0.002, 6.431], [1.26, 2.178, 7.967], [0.002, 4.362, 7.966], [3.773, 2.174, 7.969], [2.513, 4.359, 7.958], [-2.518, 4.365, 7.971], [6.29, 2.189, 7.975], [5.038, 0.004, 7.965], [0.004, -0.004, 7.973], [2.516, 0.0, 7.978], [2.514, 2.904, 8.468], [0.001, 2.91, 8.478], [1.262, 5.091, 8.471], [3.772, 5.085, 8.481], [5.021, 2.914, 8.49], [1.257, 0.728, 8.492], [-1.256, 5.089, 8.49], [3.776, 0.717, 8.493], [6.301, 0.733, 8.485], [2.448, 2.859, 9.866], [0.004, 2.966, 9.886], [1.324, 5.056, 9.876], [5.032, 2.895, 9.905], [3.766, 5.144, 9.894], [1.312, 0.707, 9.908], [3.772, 0.752, 9.909], [-1.296, 5.074, 9.908], [6.282, 0.724, 9.899], [3.694, 3.642, 10.766], [0.044, 5.774, 10.79], [0.029, 1.49, 10.797], [4.956, 1.511, 12.535], [3.288, 3.071, 12.916], [0.67, 5.838, 13.043], [-0.391, 1.938, 13.006], [1.15, 3.523, 13.612], [-0.785, 4.288, 14.503], [2.69, 0.14, 14.367], [6.5, -0.059, 14.158], [4.727, 3.24, 14.604], [-2.975, 5.465, 15.286], [-1.1, 1.951, 15.437], [0.847, 5.889, 15.579], [2.545, 2.489, 15.326], [-0.86, 4.636, 16.813], [0.855, 1.274, 16.571], [2.716, 4.55, 16.601], [4.664, 1.33, 16.829], [-2.868, 5.641, 17.707], [-0.854, 2.463, 17.915], [1.055, 5.583, 18.018], [2.732, 2.343, 17.854], [4.8, 3.49, 19.144], [6.7, 0.301, 19.05], [0.998, 3.425, 19.175], [2.907, 0.219, 19.042], [-2.727, 5.736, 20.073], [-0.962, 2.412, 20.461], [0.945, 5.866, 20.406], [2.859, 2.398, 20.378]]}}, {"contact_face": "(0001)", "contact_strains_percent": [6.8, 6.8], "area_angstrom2": 38.4, "formula": "C140As21Ni18O14", "electron_barrier_eV": 3.56, "hole_barrier_eV": 1.74, "interface_energy_J_per_m2": -1.63, "rough_electron_barriers_at_the_semiconductors_upper_and_lower_faces_from_the_field_in_its_middle_eV": [3.51, 3.61], "k_mesh": [6, 6, 1], "largest_force_eV_per_angstrom": 0.287, "relaxation_settled": true, "thickest_mixed_layer_angstrom": 0.0, "contact_atoms": 39, "contact_atoms_over_3.6_angstrom_from_the_semiconductors": 33, "structure_from_the_learned_potential": {"lattice_angstrom": [[-1.259, 6.541, 0.0], [-5.035, -4.361, 0.0], [-2.316, -1.632, 39.005]], "species": ["As", "As", "As", "Ni", "Ni", "Ni", "As", "As", "As", "O", "O", "O", "O", "O", "O", "O", "C", "C", "C", "C", "C", "C", "C", "C", "C", "C", "C", "C", "C", "C", "C", "C", "C", "C", "C", "C", "C", "C", "C", "C", "C", "C", "C", "C", "C", "C", "C", "C", "C", "C", "C", "C", "C", "C", "C", "C", "C", "C", "C", "C", "C", "C", "C", "C", "C", "C", "C", "C", "C", "C", "C", "C", "C", "C", "C", "C", "C", "C", "C", "C", "C", "C", "C", "C", "C", "C", "C", "C", "C", "C", "C", "C", "C", "C", "C", "C", "C", "C", "C", "C", "C", "C", "C", "C", "C", "C", "C", "C", "C", "C", "C", "C", "C", "C", "C", "C", "C", "C", "C", "C", "C", "C", "C", "C", "C", "C", "C", "C", "C", "C", "C", "C", "C", "C", "C", "C", "C", "C", "C", "C", "C", "C", "C", "C", "C", "C", "C", "C", "C", "C", "C", "C", "C", "C", "C", "C", "O", "O", "O", "O", "O", "O", "O", "As", "As", "As", "Ni", "Ni", "Ni", "As", "As", "As", "Ni", "Ni", "Ni", "As", "As", "As", "Ni", "Ni", "Ni", "As", "As", "As", "Ni", "Ni", "Ni", "As", "As", "As", "Ni", "Ni", "Ni"], "cartesian_positions_angstrom": [[-3.504, 3.086, -15.86], [-4.57, -0.442, -15.894], [-0.788, 0.501, -15.245], [-2.442, -1.227, -15.107], [-3.436, 1.205, -14.583], [-1.195, 4.801, -14.596], [-1.588, 2.463, -13.638], [-2.534, -1.437, -12.853], [-5.009, 1.39, -12.838], [-1.204, 2.114, -11.972], [-3.797, -2.222, -11.949], [-2.487, 4.359, -11.94], [-2.521, 0.038, -11.932], [-0.014, 0.005, -11.949], [-5.019, -0.071, -11.895], [-3.746, 2.196, -11.902], [-1.269, 2.184, -10.581], [-3.775, -2.183, -10.528], [-2.522, 4.367, -10.521], [-2.519, -0.004, -10.517], [-6.284, 2.176, -10.533], [-5.037, 0.0, -10.498], [-3.788, 2.18, -10.503], [-1.256, 0.727, -10.034], [-5.039, -1.456, -10.024], [-2.524, 2.909, -10.03], [-1.26, 5.091, -9.998], [-2.522, -1.456, -10.004], [-5.039, 2.905, -9.999], [-3.78, 0.726, -9.993], [-1.256, 0.728, -8.479], [-2.514, 2.904, -8.48], [-5.034, -1.463, -8.476], [-1.263, 5.085, -8.462], [-2.518, -1.455, -8.468], [-5.035, 2.908, -8.464], [-3.772, 0.724, -8.462], [-1.255, 3.627, -7.957], [-2.513, 1.453, -7.956], [-1.259, -0.727, -7.955], [-3.778, -0.73, -7.954], [-3.772, 3.633, -7.958], [-5.034, -2.91, -7.954], [-5.035, 1.45, -7.954], [-3.774, -0.728, -6.416], [-1.257, 3.632, -6.414], [-1.258, -0.728, -6.416], [-3.776, 3.63, -6.418], [-2.515, 1.455, -6.416], [-5.037, 1.452, -6.416], [-5.036, -2.909, -6.413], [-3.775, -2.182, -5.904], [-3.777, 2.177, -5.9], [-5.033, -0.004, -5.903], [-2.515, 0.0, -5.906], [-2.518, 4.356, -5.904], [-1.258, 2.178, -5.903], [-6.295, 2.178, -5.901], [-3.776, -2.181, -4.364], [-5.036, -0.005, -4.363], [-3.778, 2.181, -4.36], [-2.522, 0.0, -4.367], [0.0, 0.0, -4.364], [-1.258, 2.181, -4.367], [-2.518, 4.361, -4.363], [-5.036, -1.459, -3.851], [-1.258, 5.089, -3.852], [-3.779, 0.726, -3.851], [-5.039, 2.907, -3.851], [-1.26, 0.726, -3.855], [-2.515, 2.906, -3.853], [-2.518, -1.452, -3.853], [-5.036, -1.454, -2.313], [-1.259, 5.088, -2.313], [-3.777, 0.727, -2.313], [-5.036, 2.907, -2.313], [-1.259, 0.727, -2.313], [-2.518, 2.907, -2.313], [-2.518, -1.454, -2.313], [-3.777, -0.727, -1.799], [-5.036, 1.454, -1.799], [-2.518, 1.454, -1.799], [-3.777, 3.634, -1.799], [-5.036, -2.907, -1.799], [-1.259, 3.634, -1.799], [-1.259, -0.727, -1.799], [-3.777, -0.727, -0.257], [-5.036, 1.454, -0.257], [-2.518, 1.454, -0.257], [-3.777, 3.634, -0.257], [-5.036, -2.907, -0.257], [-1.259, 3.634, -0.257], [-1.259, -0.727, -0.257], [-2.518, 0.0, 0.257], [-3.777, 2.18, 0.257], [-1.259, 2.18, 0.257], [-2.518, 4.361, 0.257], [-3.777, -2.18, 0.257], [-5.036, 0.0, 0.257], [-1.259, 6.541, 0.257], [-2.518, 0.0, 1.799], [-3.777, 2.18, 1.799], [-1.259, 2.18, 1.799], [-2.518, 4.361, 1.799], [-3.777, -2.18, 1.799], [-5.036, 0.0, 1.799], [-1.259, 6.541, 1.799], [-1.259, 0.727, 2.313], [-2.518, 2.907, 2.313], [-5.036, -1.454, 2.313], [-1.259, 5.088, 2.313], [-2.518, -1.454, 2.313], [-3.777, 0.727, 2.313], [-5.036, 2.907, 2.313], [-1.261, 0.729, 3.852], [-2.517, 2.908, 3.854], [-5.034, -1.452, 3.849], [-1.261, 5.089, 3.853], [-2.52, -1.45, 3.852], [-3.777, 0.731, 3.851], [-5.033, 2.907, 3.852], [-1.262, -0.724, 4.364], [-1.255, 3.636, 4.365], [-5.033, -2.907, 4.361], [-3.777, 3.635, 4.363], [-5.038, 1.453, 4.366], [-2.52, 1.454, 4.367], [-3.778, -0.722, 4.365], [-1.26, -0.724, 5.903], [-5.031, -2.905, 5.899], [-3.785, 3.637, 5.901], [-1.256, 3.638, 5.906], [-2.518, 1.458, 5.906], [-5.038, 1.451, 5.906], [-3.774, -0.723, 5.906], [-2.523, 4.362, 6.413], [-1.253, 2.18, 6.415], [-0.001, 0.001, 6.413], [-3.778, -2.173, 6.425], [-3.782, 2.179, 6.418], [-2.519, 0.005, 6.431], [-5.03, 0.0, 6.427], [-2.519, 4.37, 7.944], [-1.258, 2.182, 7.947], [-3.777, -2.174, 7.96], [-6.297, 2.182, 7.951], [-3.78, 2.186, 7.96], [-5.038, 0.004, 7.978], [-2.52, 0.01, 7.982], [-2.516, 2.917, 8.442], [-5.041, 2.912, 8.454], [-5.037, -1.454, 8.468], [-2.515, -1.449, 8.471], [-1.255, 0.731, 8.477], [-1.268, 5.087, 8.478], [-3.781, 0.742, 8.506], [-2.497, 2.858, 9.839], [-4.993, 2.881, 9.868], [-2.551, -1.448, 9.884], [-5.029, -1.418, 9.887], [-3.759, 0.673, 9.9], [-1.28, 0.7, 9.9], [-1.244, 5.104, 9.906], [-2.548, 4.308, 10.789], [-5.018, -2.904, 10.795], [-3.919, 1.152, 11.557], [-3.43, 3.199, 12.615], [-5.021, -0.392, 12.738], [-4.73, -2.939, 13.009], [-3.06, -1.361, 13.711], [-1.719, 2.288, 13.819], [-5.69, 1.461, 13.942], [-1.448, 0.128, 14.821], [-4.194, 3.016, 14.936], [-5.167, -0.877, 15.063], [-2.29, 4.404, 16.156], [-3.523, 0.772, 16.114], [-4.805, -2.882, 16.348], [-1.43, 0.019, 17.329], [-3.911, 2.883, 17.336], [-5.209, -0.647, 17.415], [-5.658, 1.495, 18.564], [-1.868, 2.246, 18.55], [-3.092, -1.4, 18.541], [-1.413, 0.099, 19.762], [-3.967, 3.004, 19.726], [-5.315, -0.639, 19.792], [-2.342, 4.427, 20.94], [-3.542, 0.704, 20.843], [-4.757, -2.868, 20.869], [-1.574, 0.054, 22.253], [-4.113, 2.656, 22.105], [-4.939, -0.827, 22.17]]}, "structure_relaxed_in_r2scan": {"lattice_angstrom": [[-1.259, 6.541, 0.0], [-5.035, -4.361, 0.0], [-2.083, -1.663, 39.09]], "species": ["As", "As", "As", "Ni", "Ni", "Ni", "As", "As", "As", "O", "O", "O", "O", "O", "O", "O", "C", "C", "C", "C", "C", "C", "C", "C", "C", "C", "C", "C", "C", "C", "C", "C", "C", "C", "C", "C", "C", "C", "C", "C", "C", "C", "C", "C", "C", "C", "C", "C", "C", "C", "C", "C", "C", "C", "C", "C", "C", "C", "C", "C", "C", "C", "C", "C", "C", "C", "C", "C", "C", "C", "C", "C", "C", "C", "C", "C", "C", "C", "C", "C", "C", "C", "C", "C", "C", "C", "C", "C", "C", "C", "C", "C", "C", "C", "C", "C", "C", "C", "C", "C", "C", "C", "C", "C", "C", "C", "C", "C", "C", "C", "C", "C", "C", "C", "C", "C", "C", "C", "C", "C", "C", "C", "C", "C", "C", "C", "C", "C", "C", "C", "C", "C", "C", "C", "C", "C", "C", "C", "C", "C", "C", "C", "C", "C", "C", "C", "C", "C", "C", "C", "C", "C", "C", "C", "C", "C", "O", "O", "O", "O", "O", "O", "O", "As", "As", "As", "Ni", "Ni", "Ni", "As", "As", "As", "Ni", "Ni", "Ni", "As", "As", "As", "Ni", "Ni", "Ni", "As", "As", "As", "Ni", "Ni", "Ni", "As", "As", "As", "Ni", "Ni", "Ni"], "cartesian_positions_angstrom": [[-3.756, 3.277, -15.868], [-4.431, -0.463, -15.964], [-0.783, 0.624, -15.14], [-2.322, -1.11, -14.995], [-3.438, 1.342, -14.693], [-1.038, 4.936, -14.76], [-1.61, 2.57, -13.665], [-2.527, -1.416, -12.839], [-5.01, 1.4, -12.87], [-1.212, 2.131, -11.996], [-3.806, -2.198, -11.959], [-2.484, 4.353, -11.945], [-2.526, 0.053, -11.928], [-0.028, -0.006, -11.966], [-5.01, -0.061, -11.916], [-3.756, 2.216, -11.913], [-1.266, 2.187, -10.605], [-3.774, -2.178, -10.542], [-2.522, 4.363, -10.532], [-2.514, 0.004, -10.523], [-6.287, 2.177, -10.554], [-5.028, -0.001, -10.519], [-3.784, 2.178, -10.515], [-1.253, 0.734, -10.047], [-5.038, -1.456, -10.04], [-2.518, 2.908, -10.042], [-1.259, 5.088, -10.021], [-2.517, -1.451, -10.015], [-5.04, 2.912, -10.018], [-3.772, 0.726, -9.997], [-1.256, 0.732, -8.496], [-2.514, 2.908, -8.491], [-5.044, -1.458, -8.488], [-1.257, 5.086, -8.482], [-2.515, -1.451, -8.477], [-5.04, 2.91, -8.476], [-3.776, 0.728, -8.468], [-1.26, 3.634, -7.962], [-2.513, 1.456, -7.971], [-1.252, -0.72, -7.969], [-3.78, -0.729, -7.967], [-3.775, 3.635, -7.965], [-5.04, -2.906, -7.964], [-5.037, 1.454, -7.958], [-3.78, -0.725, -6.426], [-1.257, 3.637, -6.42], [-1.256, -0.726, -6.426], [-3.775, 3.636, -6.423], [-2.514, 1.456, -6.428], [-5.03, 1.456, -6.422], [-5.036, -2.907, -6.421], [-3.775, -2.178, -5.912], [-3.773, 2.185, -5.912], [-5.035, 0.005, -5.909], [-2.517, 0.001, -5.908], [-2.517, 4.362, -5.909], [-1.258, 2.184, -5.907], [-6.289, 2.178, -5.911], [-3.777, -2.181, -4.37], [-5.036, 0.002, -4.369], [-3.773, 2.18, -4.371], [-2.515, -0.002, -4.363], [-0.0, 0.0, -4.371], [-1.257, 2.181, -4.364], [-2.519, 4.361, -4.367], [-5.033, -1.451, -3.853], [-1.259, 5.089, -3.855], [-3.776, 0.727, -3.854], [-5.034, 2.905, -3.858], [-1.255, 0.726, -3.851], [-2.518, 2.908, -3.853], [-2.518, -1.456, -3.853], [-5.036, -1.454, -2.313], [-1.259, 5.088, -2.313], [-3.777, 0.727, -2.313], [-5.036, 2.907, -2.313], [-1.259, 0.727, -2.313], [-2.518, 2.907, -2.313], [-2.518, -1.454, -2.313], [-3.777, -0.727, -1.799], [-5.036, 1.454, -1.799], [-2.518, 1.454, -1.799], [-3.777, 3.634, -1.799], [-5.036, -2.907, -1.799], [-1.259, 3.634, -1.799], [-1.259, -0.727, -1.799], [-3.777, -0.727, -0.257], [-5.036, 1.454, -0.257], [-2.518, 1.454, -0.257], [-3.777, 3.634, -0.257], [-5.036, -2.907, -0.257], [-1.259, 3.634, -0.257], [-1.259, -0.727, -0.257], [-2.518, 0.0, 0.257], [-3.777, 2.18, 0.257], [-1.259, 2.18, 0.257], [-2.518, 4.361, 0.257], [-3.777, -2.18, 0.257], [-5.036, 0.0, 0.257], [-1.259, 6.541, 0.257], [-2.518, 0.0, 1.799], [-3.777, 2.18, 1.799], [-1.259, 2.18, 1.799], [-2.518, 4.361, 1.799], [-3.777, -2.18, 1.799], [-5.036, 0.0, 1.799], [-1.259, 6.541, 1.799], [-1.259, 0.727, 2.313], [-2.518, 2.907, 2.313], [-5.036, -1.454, 2.313], [-1.259, 5.088, 2.313], [-2.518, -1.454, 2.313], [-3.777, 0.727, 2.313], [-5.036, 2.907, 2.313], [-1.259, 0.722, 3.852], [-2.518, 2.905, 3.855], [-5.037, -1.456, 3.855], [-1.259, 5.089, 3.854], [-2.515, -1.455, 3.856], [-3.776, 0.726, 3.855], [-5.033, 2.905, 3.851], [-1.259, -0.728, 4.371], [-1.258, 3.636, 4.368], [-5.034, -2.912, 4.366], [-3.777, 3.632, 4.37], [-5.035, 1.452, 4.37], [-2.516, 1.451, 4.368], [-3.775, -0.728, 4.369], [-1.261, -0.729, 5.91], [-5.036, -2.912, 5.905], [-3.773, 3.628, 5.909], [-1.255, 3.634, 5.91], [-2.52, 1.45, 5.909], [-5.034, 1.45, 5.91], [-3.778, -0.728, 5.915], [-2.515, 4.36, 6.418], [-1.257, 2.177, 6.42], [-0.001, -0.007, 6.421], [-3.774, -2.183, 6.419], [-3.778, 2.173, 6.429], [-2.52, 0.0, 6.432], [-5.033, 0.002, 6.436], [-2.518, 4.361, 7.95], [-1.254, 2.182, 7.957], [-3.777, -2.178, 7.958], [-6.296, 2.176, 7.96], [-3.778, 2.179, 7.97], [-5.028, -0.001, 7.993], [-2.518, -0.001, 7.989], [-2.514, 2.91, 8.451], [-5.037, 2.907, 8.455], [-5.032, -1.458, 8.489], [-2.514, -1.459, 8.482], [-1.254, 0.728, 8.484], [-1.264, 5.08, 8.484], [-3.772, 0.738, 8.532], [-2.499, 2.848, 9.841], [-4.994, 2.87, 9.858], [-2.562, -1.479, 9.888], [-5.041, -1.43, 9.904], [-3.745, 0.651, 9.92], [-1.291, 0.687, 9.902], [-1.24, 5.086, 9.902], [-2.548, 4.298, 10.806], [-5.017, -2.93, 10.794], [-3.954, 1.22, 11.578], [-3.292, 3.154, 12.658], [-4.929, -0.374, 12.817], [-4.577, -2.962, 12.966], [-2.956, -1.336, 13.693], [-1.552, 2.279, 13.828], [-5.614, 1.441, 14.034], [-1.337, 0.125, 14.871], [-4.263, 3.147, 14.942], [-4.971, -0.987, 15.123], [-2.269, 4.243, 16.141], [-3.462, 0.62, 16.217], [-4.798, -2.992, 16.463], [-1.376, -0.235, 17.343], [-3.866, 2.73, 17.313], [-5.253, -0.788, 17.5], [-5.639, 1.341, 18.588], [-1.912, 2.239, 18.638], [-3.069, -1.496, 18.527], [-1.631, 0.113, 19.73], [-4.085, 2.897, 19.71], [-5.485, -0.625, 19.996], [-2.589, 4.443, 20.885], [-3.702, 0.759, 20.998], [-4.904, -2.922, 20.788], [-1.622, 0.006, 22.19], [-4.228, 2.863, 22.109], [-4.552, -1.096, 22.25]]}}], "notes_on_the_results": {"notes": ["the relaxation of cell 1 stopped before it had settled, so those values aren't a fully relaxed interface's", "the search could add or remove atoms at the chemical potentials given, as if from a reservoir, and the interface energy includes what that gained; had the two crystals been their only source, with pure elements left over, the same cells would give −1.45 J/m², or less if those elements reacted in turn"]}, "run_times": ["structure search with the learned potential PET-MAD, 2 runs (193 to 224 atoms): 2,094 to 2,406 s each on 16 vCPUs (Intel Xeon).", "r²SCAN relaxation in our DFT code, 2 runs (193 to 224 atoms): 252 to 671 s each on 16 vCPUs (AMD EPYC).", "r²SCAN single point in our DFT code, 2 runs (193 to 224 atoms): 699 to 1,850 s each on 16 vCPUs (AMD EPYC, Intel Xeon)."]}